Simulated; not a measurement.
{"formula": "Ti2RhSn", "space_group": "P4/mmm", "property": "orbital make-up of the electronic states", "method": {"name": "r²SCAN, with Löwdin's projections of the states", "program": "our DFT code", "known_error": "In our tests on 61 crystals, our DFT code and VASP agreed within 0.05 eV on a centre and 1 point on a share nine times in ten, but another choice of orbitals often changes a share by 10 to 60% of itself, and typically moves a centre by 0.1 eV, or by 0.3 for an early metal's d and 0.7 for a metal's p."}, "notes": ["Our DFT code projects the states on free atoms' orbitals, made orthogonal by Löwdin's method, and our own script averages over energy, so counts and shares are approximate.", "A shell's centre is the mean energy of the middle 80% of its filled states, over all its element's atoms, and its marks are the means around their 10% and 90% points. Its count includes its share of the bonds, so a formally empty shell has one too.", "Energies are from the Fermi level, and states are counted down to −12 eV, or −17 for Ti 3d, Sn 5s and Sn 5p. A shell may have gaps between its marks, so its centre is a mean and needn't be a level. Weight in a distant band can pull a mark far out, and the centre too.", "Densities of states are of both spins, and are converged to about 5%, except beside narrow peaks and in dips. Those at the Fermi level are averaged over about 0.1 eV, so beside a steep edge they take in its tail.", "The rest of the states lies in shells that aren't named, such as most elements' outer s, or in no orbital, as between the atoms. Most metals' empty p shells aren't projected on, so their neighbours' counts and shares take in part of that weight.", "These states are calculated without spin–orbit coupling, which would split Sn 5p.", "The remaining notes are on the crystal's structure and ground state.", "r²SCAN can give a metal moments that are too large, or that the real one lacks, and can choose the wrong order."], "structure": {"cell": {"a": 4.004, "c": 4.175}, "sites": [["Ti", "2e", 0, 0.5, 0.5], ["Rh", "1a", 0, 0, 0], ["Sn", "1c", 0.5, 0.5, 0]], "relaxed_in": "r²SCAN", "starting_structure": "a calculated one from the Alexandria database"}, "values": {"filled_shells": {"Ti 3d": {"electrons_per_atom": 2.9, "centre_eV": -1.79, "lower_mark_eV": -4.2, "upper_mark_eV": -0.3}, "Rh 4d": {"electrons_per_atom": 8.4, "centre_eV": -2.71, "lower_mark_eV": -4.1, "upper_mark_eV": -1.1}, "Sn 5s": {"electrons_per_atom": 1.3, "centre_eV": -8.49, "lower_mark_eV": -9.5, "upper_mark_eV": -4.5}, "Sn 5p": {"electrons_per_atom": 3.1, "centre_eV": -3.56, "lower_mark_eV": -5.3, "upper_mark_eV": -1.1}}, "states_at_the_fermi_level_per_eV_per_atom": 0.59, "mean_states_per_eV_per_atom_in_ranges_from_the_fermi_level": {"−1.5 to 0 eV": 0.84, "−0.3 to 0 eV": 0.65, "0 to 0.3 eV": 0.64, "0 to 1.5 eV": 0.89}, "shares_at_the_fermi_level_percent": {"Ti 3d": 62, "Rh 4d": 18, "Sn 5p": 8, "Sn 5s": 1, "the rest": 11}, "states_at_the_fermi_level_per_eV_per_atom_of_its_element": {"Ti 3d": 0.73, "Rh 4d": 0.42, "Sn 5s": 0.02, "Sn 5p": 0.19}}, "ground_state": {"method": "r²SCAN", "program": "our DFT code", "energy_above_hull_meV_per_atom": 81, "magnetic_order": "antiferromagnetic"}, "notes_on_the_results": {"notes": ["Within 1.5 eV of the Fermi level the density of states, per eV and atom and averaged over about 0.1 eV, is highest (1.60) at the upper end of that range. Within 1.5 eV of the Fermi level it is lowest (0.58) at +0.05 eV."]}, "run_times": {"this_property": ["Our DFT code, r²SCAN single point with density of states (8 atoms, 405 k-points, 2,048-point k-mesh for the density of states, spin-polarised): 17 s on 16 vCPUs (AMD EPYC)."]}}